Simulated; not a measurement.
{"formula": "ZnS", "space_group": "F-43m", "property": "the elastic constants, and the bulk, shear and Young's moduli, in a hybrid", "method": {"name": "small strains in a hybrid, starting from the crystal as relaxed in HSEsol", "program": "dft", "run_in": "HSEsol", "as_run": ["The DFT code strained the relaxed crystal in HSEsol. Its stresses are corrected for a coarse k-mesh by runs of r²SCAN."], "in_general": "The crystal is strained slightly along each independent direction, in the hybrid that relaxed it and its own magnetic order. Each cell's atoms are relaxed on a coarse k-mesh, and r²SCAN's change of stress on a fine one corrects for that, except in a magnetic or correlated insulator, or where a strain nearly closes r²SCAN's gap. The moduli are Hill's means at 0 K. The DFT code relaxes the crystal and each strained cell's atoms, and gives the stresses. Our own scripts combine them and fit the constants."}, "notes": ["The DFT code strained the relaxed crystal in HSEsol. Its stresses are corrected for a coarse k-mesh by runs of r²SCAN."], "structure": {"cell": {"a": 5.366}, "sites": [["Zn", "4a", 0, 0, 0], ["S", "4c", 0.25, 0.25, 0.25]], "relaxed_in": "HSEsol", "starting_structure": "a measured one from the Crystallography Open Database"}, "values": {"bulk_modulus_in_GPa": 82, "shear_modulus_in_GPa": 36, "Young's_modulus_in_GPa": 94}, "notes_on_the_results": {"notes": ["Elastic constants in GPa (atoms relaxed under strains of about 1%): C₁₁ = 111, C₁₂ = 66.9, C₄₄ = 49.7.", "A polycrystal, by Hill's mean: bulk modulus 81.6 GPa, shear modulus 35.8 GPa, Young's modulus 93.7 GPa, Poisson's ratio 0.31.", "Held at the hybrid's lattice and not its own, and with its atoms relaxed, r²SCAN gives a bulk modulus of 83.2 GPa and a shear modulus of 35.8 GPa."]}, "run_times": {"this_calculation": ["r²SCAN relaxation in a fixed cell for the elastic constants, 3 runs (2 atoms, 8×8×8 k-mesh): from 3 s (1 step) to 10 s (3 steps) on 4 vCPUs (AMD EPYC), summing to 22 s.", "HSEsol relaxation in a fixed cell for the elastic constants, 2 runs (2 atoms, 5×5×5 k-mesh, 2 steps): 10 to 12 s each on 16 vCPUs.", "r²SCAN single point for the elastic constants, 4 runs (2 atoms): from 2 s (5×5×5 k-mesh) to 4 s (8×8×8 k-mesh) on 4 vCPUs (AMD EPYC), summing to 12 s.", "Together these used 8.1 vCPU-minutes."]}}